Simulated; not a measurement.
{"formula": "MgCdSe2", "space_group": "P3m1", "property": "electronic permittivity and Born charges", "method": {"name": "HSE06 perturbation theory, with the ions held, on the structure from r²SCAN+rVV10", "program": "dft", "known_error": "In our tests of HSE06 on 19 crystals without moments, the electronic permittivity was typically 2% from the measured one, and at worst 35% too low."}, "notes": ["The indices and the reflectance, at normal incidence, hold well below the gap and above the vibrations, and the polarisability is by Clausius and Mossotti's relation. A single permittivity is a mean over directions, and the single index and the reflectance follow from the mean electronic permittivity. The principal indices are listed lowest first, and the birefringence is their spread.", "Tensors have x along a and y in the plane of a and b, and a Born tensor is that of the atom at its site's listed position, with a row for each direction of the field. An element's sites are numbered in the structure's order.", "The structure's stability wasn't tested in HSE06.", "The remaining notes are on the crystal's structure and ground state.", "The gap in r²SCAN+rVV10 is typically 20 to 30% too narrow, by our tests."], "values": {"electronic_permittivity": 5.03, "refractive_index": 2.24, "principal_refractive_indices": [2.239, 2.239, 2.249], "birefringence": 0.01, "reflectance_below_the_gap": 0.147, "electronic_polarisability_Å3_per_formula_unit": 14.9, "electronic_permittivity_tensor": [[5.01, 0, 0], [0, 5.01, 0], [0, 0, 5.06]], "born_charges_e": [{"site": "Mg", "mean": 1.94, "tensor": [[1.86, 0, 0], [0, 1.86, 0], [0, 0, 2.11]]}, {"site": "Cd", "mean": 2.13, "tensor": [[2.16, 0, 0], [0, 2.16, 0], [0, 0, 2.07]]}, {"site": "Se1", "mean": -2.12, "tensor": [[-2.13, 0, 0], [0, -2.13, 0], [0, 0, -2.1]]}, {"site": "Se2", "mean": -1.95, "tensor": [[-1.88, 0, 0], [0, -1.88, 0], [0, 0, -2.08]]}]}, "structure": {"cell": {"a": 4.262, "c": 6.922}, "sites": [["Mg", "1a", 0, 0, 0], ["Cd", "1b", "1/3", "2/3", 0.4932], ["Se", "1a", 0, 0, 0.6285], ["Se", "1b", "1/3", "2/3", 0.1111]], "relaxed_in": "r²SCAN+rVV10", "starting_structure": "a calculated one from the Open Quantum Materials Database"}, "ground_state": {"method": "r²SCAN+rVV10", "program": "dft", "energy_above_hull_meV_per_atom": 13, "magnetic_order": "none"}, "run_times": {"this_property": ["HSE06 single point (4 atoms, 48 k-points): 10 s on 16 vCPUs (AMD EPYC).", "HSE06 DFPT permittivity and Born charges with their ground state (4 atoms, 48 k-points, 600-point k-mesh for the field's response in a reduced basis, 1,568-point k-mesh for the sum of the electric susceptibility, 18-point k-mesh for the exact exchange in that response): 2.6 min on 32 vCPUs (AMD EPYC).", "Together these used 87 vCPU-minutes."]}}